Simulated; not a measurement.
{"formula": "LiPaVO5", "space_group": "C2/c", "property": "band gap", "method": {"name": "HSE06, without phonons or spin–orbit coupling, but for the values that name the coupling", "program": "dft", "known_error": "In our tests on seven magnetic oxides of Ti or V, HSE06's gap was 0.9 to 2.2 eV wider than the measured one."}, "notes": ["HSE06 can hold up moments and open a false gap in a compound that is really a metal, as many with one d electron or a mixed valence are.", "That is with the moments along c, and is only an estimate, since a magnet's band edges may be other states in the two methods.", "Coordinates of k are in the reciprocal axes of the conventional cell.", "The remaining notes are on the crystal's structure and ground state.", "Few compounds of Pa have been made, so a missing competing phase is likelier than usual.", "r²SCAN can choose the wrong magnetic order, or give one to a crystal that really has none."], "values": {"band_gap_eV": 2.25, "gap_type": "direct", "valence_top_at": "zone-boundary point k = (0, 1, 0)", "conduction_bottom_at": "zone-boundary point k = (0, 1, 0)", "least_direct_gap_eV": 2.25, "band_gap_with_spin_orbit_eV": 2.26, "sizes_of_the_largest_moments_within_atomic_spheres_μB": {"V": 0.71}}, "structure": {"cell": {"a": 8.289, "b": 8.486, "c": 8.085, "beta": 121.85}, "sites": [["Li", "4e", 0, 0.3184, 0.25], ["Pa", "4a", 0, 0, 0], ["V", "4e", 0, 0.6338, 0.25], ["O", "4e", 0, 0.0887, 0.25], ["O", "8f", 0.0034, 0.2489, 0.9321], ["O", "8f", 0.1891, 0.4934, 0.3345]], "relaxed_in": "r²SCAN", "starting_structure": "a calculated one from the Alexandria database"}, "ground_state": {"method": "r²SCAN", "program": "dft", "energy_above_hull_meV_per_atom": 118, "band_gap_eV": 0.2, "band_gap_with_spin_orbit_eV": 0.21, "magnetic_order": "ferromagnetic"}, "notes_on_the_results": {"notes": ["Both edges belong to the majority spin.", "The gap with spin–orbit coupling is HSE06's, plus the 0.01 eV that the coupling adds to the gap in r²SCAN on this structure.", "The coupling changes the ground state's gap by at most a third, and on average narrows its direct gaps by under a third of the least one, so the bands are taken not to be inverted by it."]}, "run_times": {"this_property": ["HSE06 single point with band energies, 2 runs (16 atoms, 32 k-points, spin-polarised): 3.9 min (bands at 2 k-points) and 5.0 min (bands at 5 k-points) on 16 vCPUs (Intel Xeon)."]}}